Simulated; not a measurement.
{"formula": "RhAu2Zn3", "space_group": "P4/mmm", "property": "surface energy and work function", "of": {"face": "(1 0 0)", "terminations": ["RhAu2, with 3 Zn at 1.51 Å beneath it as cut", "3 Zn, with RhAu2 at 1.51 Å beneath it as cut"]}, "method": {"name": "r²SCAN on a slab", "program": "dft", "known_error": "In our r²SCAN tests, work functions were 0.2 eV too low on average and up to 0.7 (37 faces of 16 crystals), and five elements' mean surface energies within 21% of measurement; compounds' are untested."}, "notes": ["The surface stress is rough: in our test on one face of a metal, it went from 0.8 to 1.9 N/m with the mesh and the thickness.", "The slab's two sides differ, so its energy and stress are their means, and any pair of numbers is in the order of the terminations.", "The slab is bare and stoichiometric. A learned potential (PET-OMat) chose its cut and starting positions, from which r²SCAN relaxed it, with its middle held. A reconstruction may have been missed, and no other thickness was tried.", "The values leave out spin–orbit coupling."], "caution": "Some of these results are doubtful; see the notes after them.", "values": {"mean_surface_energy_J_per_m2": 1.46, "work_function_eV": [4.68, 3.52], "mean_tensile_surface_stress_averaged_over_directions_N_per_m": 1.3, "outer_atoms_move_out_from_slab_middle_A": [{"Rh": -0.22, "Au": 0.13}, {"Zn": {"least": -0.26, "greatest": -0.11}}]}, "structure": {"cell": {"a": 3.019, "c": 9.761}, "sites": [["Rh", "1a", 0, 0, 0], ["Au", "2g", 0, 0, 0.323], ["Zn", "1d", 0.5, 0.5, 0.5], ["Zn", "2h", 0.5, 0.5, 0.1478]], "relaxed_in": "r²SCAN", "starting_structure": "a calculated one from the Alexandria database", "slab": {"atoms": 30, "thickness_A": 15.1, "surface_cell": {"a": 3.02, "b": 9.76, "gamma": 90.0}}}, "ground_state": {"method": "r²SCAN", "program": "dft", "energy_above_hull_meV_per_atom": 27, "magnetic_order": "none"}, "notes_on_the_results": {"notes": ["Relaxing moves Zn atoms by up to 1.9 Å, so the values are of a face that has rearranged, and may no longer end as it was cut.", "The cut breaks 27.1 Au–Zn (2.74 to 2.75 Å), 13.6 Rh–Zn (2.58 Å), 10.2 Zn–Zn (3.02 Å), 6.8 Au–Au (3.02 Å) and 3.4 Rh–Rh (3.02 Å) bonds per nm², for the two new faces together.", "Another cut of this face gives 1.37 J/m²."]}, "run_times": {"this_property": ["The learned potential PET-OMat, first guess at the structure, which DFT may not use (6 atoms): 10 s on 4 vCPUs (AMD EPYC).", "The learned potential PET-OMat, screening and relaxations of candidate slabs, 3 runs (at most 112 atoms): from 48 s (1 face) to 3.2 min (14 faces) on 16 vCPUs (Intel Xeon), summing to 5.2 min.", "r²SCAN relaxation in a fixed cell, 5 runs (cell with vacuum): from 16 s (12 atoms, 144 k-points, 3 steps) to 2.8 min (30 atoms, 48 k-points, 10 steps) on 16 vCPUs (Intel Xeon), summing to 6.8 min.", "r²SCAN single point, 4 runs: from 18 s (6 atoms, 2,268 k-points) to 66 s (6 atoms, 2,484 k-points) on 4 vCPUs (Intel Xeon), summing to 3.3 min.", "r²SCAN single point, 6 runs: from 18 s (12 atoms, 1,134 k-points) to 2.1 min (60 atoms, 54 k-points, cell with vacuum) on 16 vCPUs (Intel Xeon), summing to 6.2 min.", "Together these used 5.1 vCPU-hours.", "These runs were for 5 cuts of its faces together."]}}